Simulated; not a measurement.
{"formula": "LaCrSb3", "space_group": "Pbcm", "property": "surface energy and work function", "of": {"face": "(1 1 0)", "terminations": ["Sb, with Sb at 0.50 Å and La at 1.38 Å beneath it as cut", "La, with Sb at 0.18 Å, 2 Sb at 0.35 Å, Sb at 0.53 Å and La at 0.66 Å beneath it as cut"]}, "method": {"name": "r²SCAN+rVV10 on a slab", "program": "dft", "known_error": "In our r²SCAN tests on four faces of Fe and Ni, work functions were 0.25 to 1.0 eV too low, and Fe's mean surface energy matched measurement; other magnets' are untested."}, "notes": ["The slab was started in the crystal's magnetic order, and no other was tried at the face.", "The surface stress is rough: in our test on one face of a metal, it went from 0.8 to 1.9 N/m with the mesh and the thickness.", "The moments are sizes, for each element's outermost atoms, however deep those lie. Each is within a sphere whose radius is about 0.4 of its atom's shortest bond, so a change in that bond at the face changes the value by that alone.", "The slab's two sides differ, so its energy and stress are their means, and any pair of numbers is in the order of the terminations.", "The slab is bare and stoichiometric. A learned potential (PET-OMat) chose its cut and starting positions, from which r²SCAN+rVV10 relaxed it, with its middle held. A reconstruction may have been missed, and no other thickness was tried.", "The values leave out spin–orbit coupling.", "The remaining notes are on the crystal's structure and ground state.", "r²SCAN puts the magnetic metals Cr, Fe and Co too low in energy beside many of their compounds, so one that has been made can seem unstable, most of all where that element is among its competing phases.", "r²SCAN+rVV10 can give a metal moments that are too large, or that the real one lacks, and can choose the wrong order."], "caution": "The crystal's structure or ground state is in some doubt; see the notes after the results.", "structure": {"cell": {"a": 13.405, "b": 6.248, "c": 6.183}, "sites": [["La", "4d", 0.1904, 0.004, 0.25], ["Cr", "4c", 0.5901, 0.25, 0], ["Sb", "4c", 0.9987, 0.25, 0], ["Sb", "4d", 0.2814, 0.5006, 0.25], ["Sb", "4d", 0.4356, 0.1083, 0.25]], "relaxed_in": "r²SCAN+rVV10", "starting_structure": "a calculated one from the Materials Project", "slab": {"atoms": 80, "thickness_A": 11.3, "surface_cell": {"a": 12.37, "b": 16.03, "gamma": 112.7}}}, "values": {"mean_surface_energy_J_per_m2": 0.87, "work_function_eV": [4.38, 4.1], "mean_tensile_surface_stress_averaged_over_directions_N_per_m": 0.9, "outer_atoms_move_out_from_slab_middle_A": [{"Sb": -0.1}, {"La": -0.19}], "moment_within_spheres_of_topmost_atoms_μB": [{"Cr": 3.01}, {"Cr": 3.68}], "their_moment_within_spheres_in_the_crystal_μB": [{"Cr": 3.17}, {"Cr": 3.17}]}, "ground_state": {"method": "r²SCAN+rVV10", "program": "dft", "energy_above_hull_meV_per_atom": 25, "magnetic_order": "antiferromagnetic"}, "notes_on_the_results": {"notes": ["The cut breaks 9.8 La–Sb (3.33 to 3.39 Å), 4.4 Cr–Sb (2.73 to 2.74 Å) and 4.4 Sb–Sb (3.10 to 3.12 Å) bonds per nm², for the two new faces together.", "Another cut of this face gives 0.85 J/m², as the mean of its two sides.", "The remaining notes are on the crystal's structure and ground state.", "In its magnetic order, a distortion shifts atoms by up to 0.08 Å, which is averaged out in the structure that is given."]}, "run_times": {"this_property": ["The learned potential PET-OMat, first guess at the structure, which DFT may not use (40 atoms): 8 s on 4 vCPUs (Intel Xeon).", "The learned potential PET-OMat, screening and relaxations of candidate slabs, 3 runs (at most 96 atoms): from 75 s (1 face) to 3.9 min (6 faces) on 16 vCPUs (AMD EPYC), summing to 6.8 min.", "r²SCAN+rVV10 relaxation in a fixed cell, 4 runs (80 atoms, 9 k-points, spin-polarised, cell with vacuum): from 4.2 min (6 steps) to 6.2 min (10 steps) on 32 vCPUs, summing to 22 min.", "r²SCAN+rVV10 relaxation in a fixed cell (40 atoms, 18 k-points, spin-polarised, cell with vacuum, 6 steps): 4.0 min on 16 vCPUs (AMD EPYC).", "r²SCAN+rVV10 single point, 4 runs (80 atoms, 25 k-points, spin-polarised, cell with vacuum): 2.9 to 6.6 min each on 32 vCPUs, summing to 18 min.", "r²SCAN+rVV10 single point, 4 runs (40 atoms, spin-polarised): from 3.2 min (275 k-points) to 5.7 min (45 k-points, cell with vacuum) on 16 vCPUs (AMD EPYC), summing to 18 min.", "Together these used 29 vCPU-hours.", "These runs were for 5 cuts of its faces together."]}}